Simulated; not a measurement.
{"formula": "K2Te", "space_group": "Fm-3m", "property": "relaxed structure and ground state", "method": {"name": "AM05", "program": "VASP 6.6.1", "in_general": "The crystal is relaxed with density functional theory in VASP, a plane-wave PAW code, using AM05, a GGA functional, with spin. DFT starts from a learned potential's guess (PET-MAD or PET-OMat) where that lies near the starting structure, and from the starting structure too where the guess goes far. A few collinear magnetic orders are tried wherever a moment survives, and the relaxation keeps the starting symmetry unless such an order lowers it. All this is at 0 K, for perfectly ordered crystals, without zero-point energy, spin–orbit coupling, a Hubbard U or long-range dispersion forces. VASP gives the energies, forces and stresses, and our own optimiser moves the atoms and the cell, with the stress corrected for the finite cutoff.", "caveats": ["Spin–orbit coupling, which is left out, may narrow this gap. In our tests on 257 tellurides, pooled over methods from PBE and r²SCAN to hybrids and G₀W₀, it took 0.2 eV off the gap in the median, and up to 0.6."]}, "values": {"volume_Å3_per_atom": 45.58, "density_g_per_cm3": 2.5, "formation_energy_eV_per_atom": -0.994, "band_gap_eV": 2.28, "least_direct_gap_eV": 2.33, "magnetic_order": "none"}, "structure": {"cell": {"a": 8.178}, "sites": [["K", "8c", 0.25, 0.25, 0.25], ["Te", "4a", 0, 0, 0]], "relaxed_in": "AM05", "starting_structure": "a measured one from the Crystallography Open Database", "before_relaxation": {"space_group": "Fm-3m", "cell": {"a": 8.152}, "sites": [["K", "8c", 0.25, 0.25, 0.25], ["Te", "4a", 0, 0, 0]]}}, "measured": ["Measured at an unlisted temperature: a = 8.152 Å (Zintl et al., Zeitschrift für Elektrochemie und angewandte physikalische Chemie 40, 588, 1934; COD 1011377). Cells that old were often given in kX units, and so may be 0.2% too short. The relaxed volume is 1.0% larger."], "notes_on_the_results": {"notes": ["Relaxed K₂Te: space group Fm-3m, 3 atoms in the primitive cell, 45.58 Å³ per atom, 2.50 g/cm³", "Neighbours: K has 4 Te at 3.54 Å [KTe₄ tetrahedron]. Te has 8 K at 3.54 Å [TeK₈ cube].", "Formation energy: −0.994 eV per atom, from bcc K (space group Im-3m) and trigonal Te (space group P3_121).", "Magnetism: no moments survive from a start with parallel spins.", "Band gap (AM05): 2.28 eV, indirect, from L to Γ. The least direct gap is 2.33 eV, at Γ. Spin–orbit coupling, which is left out, may narrow this gap. In our tests on 257 tellurides, pooled over methods from PBE and r²SCAN to hybrids and G₀W₀, it took 0.2 eV off the gap in the median, and up to 0.6."]}, "run_times": {"this_calculation": ["VASP, AM05 single point (3 atoms, 4×4×4 k-mesh, spin-polarised, light settings): 15 s on 16 vCPUs (AMD EPYC).", "The learned potential PET-OMat, finite-difference Hessian to precondition DFT's relaxation, 2 runs (3 atoms): 9 to 10 s each on 4 vCPUs (AMD EPYC).", "VASP, AM05 relaxation, 2 runs (3 atoms, 3 steps): 27 s (5×5×5 k-mesh) and 33 s (4×4×4 k-mesh) on 16 vCPUs (AMD EPYC).", "VASP, AM05 single point with band energies (3 atoms, 4×4×4 k-mesh, bands at 45 k-points): 25 s on 16 vCPUs (AMD EPYC).", "Together these used 28 vCPU-minutes."]}}